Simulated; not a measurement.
{"formula": "AgCrS2", "space_group": "P6_3/mmc", "property": "refractive index and optical absorption", "method": {"name": "r²SCAN by independent particles, moved to HSE06's gap, without excitons, local fields, phonons or spin–orbit coupling", "program": "dft", "known_error": "We have no test on magnets, and in our tests on 54 other crystals with direct gaps over 1.2 eV, it missed the refractive index measured below the gap by 3% on average."}, "notes": ["In a magnet one shift for all transitions is crude, and those within an ion's own shell, which colour many such crystals, are missing.", "HSE06 can open a false gap in a magnetic chalcogenide, pnictide or intermetallic compound of V, Cr, Fe, Co or Ni that is really a metal, or make a real gap far too wide: in one of our tests three times the measured one.", "The onsets share the error of HSE06's gap. In our tests on 44 magnetic insulators of 3d metals, HSE06 missed the measured gap, mostly an edge of absorption, by 0.7 eV on average, and was usually too wide.", "Coordinates of k are in the reciprocal axes of the conventional cell.", "The remaining notes are on the crystal's structure and ground state.", "r²SCAN can choose the wrong magnetic order, or give one to a crystal that really has none."], "caution": "The crystal's structure or ground state is in some doubt; see the notes after the results.", "values": {"refractive_index_at_long_wavelengths": 2.8, "electronic_permittivity": 7.83, "refractive_index_at_589_nm": 3.14, "refractive_index_at_589_nm_by_polarisation": {"across c": 3.13, "along c": 3.18}, "birefringence_at_long_wavelengths": 0.085, "birefringence_at_589_nm": 0.05, "abbe_number": null, "onset_of_direct_absorption_at_1_per_μm_eV": 2.52, "onset_above_band_gap_eV": 0.55, "onset_of_direct_absorption_at_10_per_μm_eV": 2.76, "direct_absorption_at_589_nm_per_μm": 0, "efficiency_of_an_ideal_solar_cell_0.5_μm_thick_by_direct_absorption_percent": 8.9}, "structure": {"cell": {"a": 3.527, "c": 14.537}, "sites": [["Ag", "2c", "1/3", "2/3", 0.25], ["Cr", "2a", 0, 0, 0], ["S", "4f", "1/3", "2/3", 0.0875]], "relaxed_in": "r²SCAN", "starting_structure": "a calculated one from the Alexandria database"}, "ground_state": {"method": "r²SCAN", "program": "dft", "energy_above_hull_meV_per_atom": 0, "magnetic_order": "antiferromagnetic"}, "notes_on_the_results": {"notes": ["Every transition is moved up by 0.77 eV, which makes the least direct gap 2.52 eV, as in HSE06. The band gap in HSE06 is 1.97 eV, and without phonons nothing is absorbed between the two.", "The transition across r²SCAN's least direct gap, at a point near k = (0.25, 0, 0.11), is weak: its Kane energy 2|p|²/m is 0.23 eV, as a mean over polarisations (0.35 across c and 0.00 along c). The first transition at that point whose mean Kane energy is 1 eV or more lies 1.25 eV higher.", "Some polarisation reaches 1 per μm at 2.52 eV, and at 2.66 eV all of them do, a spread of 0.14 eV. By axis, it is first reached at 2.52 eV across c and 2.66 eV along c.", "Up to 10 eV, the mean ε₂, smoothed by 0.1 eV, has peaks of 11 at 3.7 eV, 9.9 at 5.5 eV and 3.6 at 9.1 eV.", "The mean index rises by 0.5782 from 656 to 486 nm, for an Abbe number of 3.7, which doesn't count, since the crystal absorbs at or near those wavelengths.", "Sunlight (AM1.5G) offers 15.2 mA/cm² above the band gap of 1.97 eV, of which a film 500 nm thick on a mirror, with no reflection at its front, absorbs 5.9 by direct transitions. With only the radiative loss of a perfect absorber with that gap, a film's efficiency would be 8.9%. With so indirect a gap a real film also absorbs with a phonon's help, as silicon does, and could be far more efficient.", "The remaining notes are on the crystal's structure and ground state.", "Without a U, the gap in r²SCAN of a compound with moments on an open d shell can be several times too narrow."]}, "run_times": {"this_property": ["HSE06 single point with band energies (8 atoms, 72 k-points, bands at 2 k-points, spin-polarised): 24 s on 16 vCPUs (AMD EPYC).", "r²SCAN single point with independent-particle optics (8 atoms, 432 k-points, 86 bands, k·p interpolation between the k-points, spin-polarised): 73 s on 4 vCPUs (AMD EPYC).", "r²SCAN single point with independent-particle optics (8 atoms, 432 k-points, 1 k-point for the optics, 24 empty bands, spin-polarised): 38 s on 4 vCPUs (AMD EPYC).", "Together these used 14 vCPU-minutes."]}}